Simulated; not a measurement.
{"formula": "Zn3Se2S", "space_group": "Cc", "property": "point defect", "of": {"defect": "Li on Zn's site", "site": ["Zn", "4a", 0, 0.0775, 0]}, "method": {"name": "DD-RSH-CAM supercell at one k-point, with the atoms held where r²SCAN left them after a search in PBEsol, and corrected for its size", "program": "VASP 6.6.1, with our DFT code for the band gap and the permittivities, and pydefect 0.10.1 for the correction", "known_error": "Four deep acceptors' levels were 0.4 to 1.2 eV deeper than measured."}, "notes": ["Charges from +1 to −1 were calculated, in a supercell of 48 atoms whose images lie 10.4 Å apart. There, at one mean-value k-point, away from Γ, VASP relaxed twelve defect structures with PBEsol, and then, with r²SCAN, the best at each charge that the defect held. A relaxation stops, often at its first step in the second functional, once it is predicted to gain under 4 meV more in the first or 8 meV in the second, and that gain is counted. One that runs out of steps may have up to 50 meV left. The size correction (after Kumagai and Oba) uses a static permittivity of 9.2. Of three sites it is on the one that is lowest at a charge of −1, by 0.07 and 0.09 eV in PBEsol. Its other charges were started only there, and on another site its levels may differ.", "This Li has no valence electron left to give once the defect's charge is −1, so at +1 the further holes are on the host's atoms. Only the nearest neighbours are listed, so longer bonds may be left out.", "The remaining notes are on the crystal's structure and ground state.", "The gap in r²SCAN is typically 20 to 30% too narrow, by our tests."], "caution": "Some of these results are doubtful; see the notes after them.", "structure": {"cell": {"a": 6.825, "b": 11.823, "c": 6.822, "beta": 109.44}, "sites": [["Zn", "4a", 0, 0.0775, 0], ["Zn", "4a", 0.0034, 0.2432, 0.513], ["Zn", "4a", 0.0186, 0.4165, 0.0135], ["Se", "4a", 0.3817, 0.084, 0.1335], ["Se", "4a", 0.3826, 0.2521, 0.6334], ["S", "4a", 0.3823, 0.4187, 0.1342]], "relaxed_in": "r²SCAN", "starting_structure": "a calculated one from the Alexandria database"}, "values": {"host_band_gap_eV": 3.31, "stable_charges": [1, -1], "further_charges_may_be_stable": true, "transition_levels": [{"charges": "+1/-1", "above_valence_band_eV": 0.11, "below_conduction_band_eV": 3.2}]}, "ground_state": {"method": "r²SCAN", "program": "our DFT code", "energy_above_hull_meV_per_atom": 5, "magnetic_order": "none"}, "notes_on_the_results": {"notes": ["VASP then ran DD-RSH-CAM on three of the defect's structures and on the perfect cell, with the atoms held. Those are the states that were stable in r²SCAN or might become so, and the hybrid hasn't tested any other charge. The valence-band top is the perfect cell's highest level, moved by r²SCAN's step from its k-point to the true top, and the gap of 3.3 eV is DD-RSH-CAM's by our DFT code. DD-RSH-CAM's share of exact exchange falls from 100% at short range to 16% at long range, which is the inverse of the crystal's electronic permittivity, and is half way between at 0.4 Å.", "As the Fermi level rises through the gap, the defect's charge goes from +1 to −1. (+1/−1) lies 0.11 eV above the valence-band top and 3.20 eV below the conduction-band bottom. It takes more than one electron at once, but there the charge 0 lies 0.02 eV higher by a hydrogen-like estimate, so near that a negative U isn't shown.", "Counting from the valence-band top, the study from r²SCAN's energies, in HSE06's gap of 2.7 eV, has (0/−1) shallow, about 0.086 eV from the valence-band top by a hydrogen-like model.", "At a charge of −1, it has 2 S at 2.38 Å and 2 Se at 2.49 Å, where Zn had 2 S at 2.35 Å and 2 Se at 2.46 Å. At a charge of +1, it has 2 Se at 2.36 Å and 2 S at 2.36 to 2.38 Å, where Zn had 2 S at 2.35 Å and 2 Se at 2.46 Å, and lies 0.5 Å off the site, and 2 S atoms have moved 0.9 to 1.1 Å off their sites, and two S have formed a bond of 2.14 Å.", "In DD-RSH-CAM some of the charge is in a band at a charge of 0, so that state is left out.", "These further numbers aren't settled. A state at a charge of 0 isn't counted, since some of the charge is in a band. If it is counted, then by DD-RSH-CAM's own states, at +1, 0 and −1, (0/−1) lies 0.46 eV above the valence-band top. The energy of so spread a hole depends on the cell. At its one k-point, the perfect crystal's highest filled level lies 0.09 eV below the valence-band top, and the hole gains up to 0.29 eV by exchange with itself.", "A charge of 0 came out stable in r²SCAN, and here its energy is only an estimate, so the level that skips it may be false.", "The level (+1/−1) lies so near the valence-band top that the charge +1 may not be stable."]}, "run_times": {"this_property": ["Our DFT code, r²SCAN DFPT permittivity and Born charges with their ground state (12 atoms, 4×4×4 k-mesh, 6×6×6 k-mesh for the density and further k-points of its own for the field's response): 1.8 min on 16 vCPUs (AMD EPYC).", "Our DFT code, RPA@r²SCAN dielectric matrix at one q-point with its ground state (12 atoms, 3 k-points, 1,083 empty bands, 150 eV screening cutoff): 39 s on 16 vCPUs (AMD EPYC).", "Our DFT code, DD-RSH-CAM single point (12 atoms, 36 k-points): 78 s on 16 vCPUs (AMD EPYC).", "Our DFT code, DD-RSH-CAM's screened stand-in single point with band energies (12 atoms, 36 k-points, bands at 1 k-point): 69 s on 16 vCPUs (AMD EPYC).", "Our DFT code, r²SCAN single point (12 atoms, 36 k-points): 8 s on 4 vCPUs (AMD EPYC 9R45).", "Our DFT code, HSE06 single point with band energies (12 atoms, 36 k-points, bands at 1 k-point): 87 s on 16 vCPUs (AMD EPYC).", "Our DFT code, r²SCAN single point with band energies (12 atoms, 80 k-points, bands at 4 k-points): 19 s on 4 vCPUs (Intel Xeon).", "Our DFT code, r²SCAN DFPT Γ-point phonons, permittivity and Born charges with their ground state (12 atoms, 4×4×4 k-mesh, 6×6×6 k-mesh for the density and further k-points of its own for the field's response): 2.6 min on 16 vCPUs (AMD EPYC).", "pydefect, finite-size charge corrections, 13 runs: 2 s each on 4 vCPUs, summing to 26 s.", "Its runs, timed or not, include those on the perfect crystal, and the semilocal search for the defect's structures."]}}